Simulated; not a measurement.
{"formula": "Bi2TeSe2", "space_group": "R-3m", "property": "orbital make-up of the electronic states", "method": {"name": "r²SCAN+rVV10, with Löwdin's projections of the states", "program": "our DFT code", "known_error": "In our tests on 61 crystals, our DFT code and VASP agreed within 0.05 eV on a centre and 1 point on a share nine times in ten, but another choice of orbitals often changes a share by 10 to 60% of itself, and typically moves a centre by 0.1 eV, or by 0.3 for an early metal's d and 0.7 for a metal's p."}, "notes": ["Our DFT code projects the states on free atoms' orbitals, made orthogonal by Löwdin's method, and our own script averages over energy, so counts and shares are approximate.", "A shell's centre is the mean energy of the middle 80% of its filled states, over all its element's atoms, and its marks are the means around their 10% and 90% points. Its count includes its share of the bonds, so a formally empty shell has one too.", "Energies are from the valence-band top, and states are counted down to −17 eV. A shell may have gaps between its marks, so its centre is a mean and needn't be a level. Weight in a distant band can pull a mark far out, and the centre too.", "The shares of the highest filled and the lowest empty state are means over any states that are degenerate with them. Those within 0.3 eV can differ, since a flatter band nearby can outweigh that state.", "The rest of the states lies in shells that aren't named, such as most elements' outer s, or in no orbital, as between the atoms.", "These states are calculated without spin–orbit coupling, which would split Bi 6p, Se 4p and Te 5p, and could mix or swap the make-up of the band edges.", "The remaining notes are on the crystal's structure and ground state.", "The ground state's two gaps alone don't show whether spin–orbit coupling has inverted the bands.", "Without spin–orbit coupling, the gap in r²SCAN+rVV10 of a compound of Pb, Bi or Po can be far wider than the real one, as it is in PbTe and Bi₂Te₃.", "With spin–orbit coupling a gap in r²SCAN+rVV10 is usually too narrow, unless the bands are inverted, so it needn't be nearer the real one than the gap without."], "caution": "The crystal's structure or ground state is in some doubt; see the notes after the results.", "values": {"filled_shells": {"Bi 6s": {"electrons_per_atom": 2.0, "centre_eV": -10.53, "lower_mark_eV": -13.5, "upper_mark_eV": -4.1}, "Bi 6p": {"electrons_per_atom": 2.4, "centre_eV": null, "lower_mark_eV": null, "upper_mark_eV": -1.8}, "Te 5s": {"electrons_per_atom": 1.8, "centre_eV": -10.61, "lower_mark_eV": -11.9, "upper_mark_eV": -7.5}, "Te 5p": {"electrons_per_atom": 4.5, "centre_eV": -2.05, "lower_mark_eV": -5.2, "upper_mark_eV": -0.6}, "Se 4p": {"electrons_per_atom": 4.4, "centre_eV": -2.33, "lower_mark_eV": -4.8, "upper_mark_eV": -0.6}}, "shares_within_0.3_eV_of_the_valence_band_top_percent": {"Se 4p": 67, "Te 5p": 18, "Bi 6s": 10, "Bi 6p": 3, "the rest": 2}, "shares_within_0.3_eV_of_the_conduction_band_bottom_percent": {"Bi 6p": 72, "Se 4p": 10, "Te 5s": 6, "Te 5p": 3, "the rest": 10}, "shares_of_the_highest_filled_state_percent": {"Se 4p": 82, "Bi 6s": 11, "Te 5p": 4, "the rest": 3}, "shares_of_the_lowest_empty_state_percent": {"Bi 6p": 75, "Te 5s": 14, "the rest": 11}}, "structure": {"cell": {"a": 4.235, "c": 29.878}, "sites": [["Bi", "6c", 0, 0, 0.4043], ["Te", "3a", 0, 0, 0], ["Se", "6c", 0, 0, 0.2122]], "relaxed_in": "r²SCAN+rVV10", "starting_structure": "a calculated one from the Materials Project"}, "ground_state": {"method": "r²SCAN+rVV10", "program": "our DFT code", "energy_above_hull_meV_per_atom": 41, "magnetic_order": "none"}, "notes_on_the_results": {"notes": ["Part of Bi 6p lies far down, among the s bands, which pull its lower mark down to −10.1 eV, and can pull its centre too, which comes out at −3.74 eV, so neither is given as a value.", "The remaining notes are on the crystal's structure and ground state.", "Another structure of this formula, one from the Materials Project in space group R3m, lies 40 meV per atom below the crystal."]}, "run_times": {"this_property": ["Our DFT code, r²SCAN+rVV10 single point with density of states (5 atoms, 8×8×8 k-mesh, 15×15×15 k-mesh for the density of states): 20 s on 16 vCPUs (AMD EPYC)."]}}